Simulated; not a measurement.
{"property": "formation energy and charge levels of a defect in a 2D semiconductor or insulator", "host": "monolayer HfSe₂ (1T)", "formula": "HfSe2", "defect": "an adatom of Cu", "symbol": "Cu_ad", "series": ["Adatoms on monolayer HfSe₂, with what is put in changing", "Monolayers with Cu as an adatom, with the host changing"], "method": "Plane-wave PAW DFT in our DFT code, on a free-standing monolayer that repeats only in its plane, with no symmetry and no vibrations. r²SCAN+rVV10 made 87 rough relaxations in a cell of 36 sites at one k-point, from different sites, remade bonds, random moves and net spins, and from the lowest neutral shapes among 120 relaxations in a learned potential. The search had no starts from the learned potential PET-MAD. In 3,051 other cases its starts gave a neutral form over 0.1 eV (4% of a typical gap) below the other first starts' in 1.0%, and such a form of another defect in 2.4%. That test covered only neutral states. r²SCAN+rVV10 relaxed the lowest few at each charge in the main cell of 108 sites at Γ, and HSE06, which has no dispersion here, relaxed the lowest few of those, and each charge's shape at the next. r²SCAN+rVV10 also tried HSE06's lowest. rev-vdW-DF2 relaxed only r²SCAN+rVV10's lowest, or failing that HSE06's. Each of these three functionals has its own lattice, which is held. Forces were brought under 0.025 eV/Å. The charges from −2 to +2 were tried. The screened hybrid is a single point on HSE06's structure. It is r²SCAN with a share of exact exchange that follows the sheet's calculated screening, from 8% at short range to 100% at long range. Spin–orbit coupling is only in the values that name it, which are single points with any moment along the normal. Each listed charge's lowest state in the main cell was tested by our DFT code's search for lower electronic states. A charged cell is corrected to a lone defect by our own form of the dielectric-slab correction (after Komsa and others, Phys. Rev. X 4, 031044), with r²SCAN+rVV10's static polarisabilities and the far atoms' potentials.", "lab_check_and_known_error": "This kind missed its lab check for levels, sites and ionisation energies, and passed it for the type of doping. The levels were measured by tunnelling in Mo and W dichalcogenides on substrates, while these sheets are free, and are themselves uncertain by 0.1 to 0.35 eV. With spin–orbit shifts added, HSE06's one-electron levels missed 21 measured depths by 0.30 eV on average (14% of the gap, against a mark of 10%), mostly by being shallower, and ordered 87% of clearly different pairs rightly. Its charge transition levels missed 12 by 0.29 eV (15%), the screened hybrid's by 0.27 (14%), and both ordered only 55% rightly. HSE06 had the measured type of doping in 24 of 26 cases, and the site, shape or spin in 10 of 14, some of them measured on thicker crystals, and two hosts' ionisation energies missed by 3% on average. Before doubtful measurements were set aside those were 25 of 29, 10 of 15 and, for three hosts, 6%. No formation energy was checked against a measurement. In r²SCAN+rVV10, and mostly in Mo and W dichalcogenides, a cell about twice as large moved formation energies and levels by 0.02 eV on average (under 1% of the mean energy or gap), though a shallow carrier's can move by 0.2. In that functional VASP repeated 49 formation energies to 0.02 eV on average (0.7% of their mean size), and 99 levels to under 0.01 eV (0.3% of the gap). In 59 cases from across this kind, a search with three times the starts found an HSE06 state that was over 0.1 eV lower (4% of a typical gap) at 10 of 195 charges, by up to 0.85 eV, though at none in a Mo or W dichalcogenide.", "definitions": "A defect counts as named while its guests stay near their sites and no other atom leaves its own by most of a bond. Other defects of the same atoms, such as swaps, weren't searched in full. Charge transition levels are thermodynamic, between the lowest shapes and spins found at each charge, and include the weakly screened energy of charging a sheet in vacuum. Of the band gaps, only the screened hybrid's and G₀W₀'s have that energy too, so a level just beyond another method's edge (a negative depth) can be inside a free sheet's gap. The screened hybrid's depths can be a few tenths of an eV too large, as its gap is mostly wider than G₀W₀'s and lacks spin–orbit coupling. A substrate or a dielectric would narrow the gap, and make donors and acceptors shallower. A carrier spreads over the cell if its mean weight on the outer half of the atoms is over 60% of that on all. A charge that is only such a carrier isn't counted, and a method that doesn't hold a charge has no value for its levels. A defect that is positive at mid-gap acts as a donor, and one that is negative as an acceptor, while a neutral one may still be a deep trap. There two charges are given where a level lies within 0.1 eV, and a neutral defect's spread carrier counts as given up. The screening length is 2π times the in-plane polarisability. One-electron levels are Kohn–Sham eigenvalues above that method's valence band, aligned by the far atoms with no charge correction. They're among the ten bands on either side of the last filled one, less those that spread over the cell. Without spin or spin–orbit coupling each holds two electrons. HSE06's solid reservoirs have r²SCAN+rVV10's cells, which are scaled to its own minimum unless they hold layers, chains or molecules. In a limit that is rich in one of the host's elements, the monolayer sets the other's, and no further compound is considered. A method in which the monolayer is unstable against its elements has no such limits. Heights count from the bent sheet, and nearest atoms are in Å from the defect's middle, with z along the normal. Moments are Hirshfeld's. A small v is a vacancy.", "notes": ["At the charge +2, r²SCAN+rVV10 didn't hold a further hole at the defect.", "At the charge -2, r²SCAN+rVV10 didn't hold a further electron at the defect."], "host_values": {"lattice_constants_Å": {"HSE06": [3.771], "r²SCAN+rVV10": [3.755], "rev-vdW-DF2": [3.75]}, "bonds_in_HSE06_Å": {"Hf–Se": [2.68]}, "band_gap_eV": {"HSE06": 1.36, "screened hybrid": 2.06, "r²SCAN+rVV10": 0.95, "rev-vdW-DF2": 0.57, "r²SCAN+rVV10 with spin–orbit coupling": 0.78, "G₀W₀ from r²SCAN, on HSE06's structure": 2.03}, "valence_band_from_the_vacuum_eV": {"HSE06": -6.14, "screened hybrid": -6.49, "r²SCAN+rVV10": -5.9, "rev-vdW-DF2": -5.69, "r²SCAN+rVV10 with spin–orbit coupling": -5.71}, "static_screening_length_in_r²SCAN+rVV10_Å": 133.8, "formation_energy_eV_per_formula_unit": {"HSE06": -4.65, "r²SCAN+rVV10": -4.4, "rev-vdW-DF2": -3.82}}, "formation_energy_when_neutral_eV": {"caution": "Some of these results are doubtful; see the notes after them.", "from fcc Cu": {"HSE06": 1.03, "r²SCAN+rVV10": 1.22, "rev-vdW-DF2": 1.0}, "notes_on_the_results": {"caution": ["A carrier spreads over the cell, so this value depends on the cell's size. In r²SCAN+rVV10 it moves by +0.07 eV from Γ to the zone's boundary."]}}, "energy_released_as_the_free_neutral_atom_joins_the_sheet_eV": {"HSE06": 2.05, "r²SCAN+rVV10": 2.91, "rev-vdW-DF2": 2.59}, "charge_with_the_Fermi_level_at_mid_gap": {"HSE06": "+1", "screened hybrid": "+1", "r²SCAN+rVV10": "+1", "rev-vdW-DF2": "+1"}, "charges_stable_within_the_gap": {"HSE06": [1, 0], "screened hybrid": [1, 0, -1]}, "charge_transition_levels": [{"transition": "(+1/0)", "caution": "Some of these results are doubtful; see the notes after them.", "from_the_vacuum_eV": {"HSE06": -5.04, "screened hybrid": -5.06, "r²SCAN+rVV10": -5.19, "rev-vdW-DF2": -5.35, "r²SCAN+rVV10 with spin–orbit coupling": -5.17}, "above_the_valence_band_eV": {"HSE06": 1.1, "screened hybrid": 1.43, "r²SCAN+rVV10": 0.71, "rev-vdW-DF2": 0.34, "r²SCAN+rVV10 with spin–orbit coupling": 0.54}, "below_the_conduction_band_eV": {"HSE06": 0.26, "screened hybrid": 0.62, "r²SCAN+rVV10": 0.24, "rev-vdW-DF2": 0.23, "r²SCAN+rVV10 with spin–orbit coupling": 0.24}, "notes_on_the_results": {"caution": ["A carrier spreads over the cell, so this is a shallow, band-like level whose depth is mostly set by the cell's size, above all in the screened hybrid. In r²SCAN+rVV10 it moves by +0.07 eV from Γ to the zone's boundary."]}}, {"transition": "(0/-1)", "caution": "Some of these results are doubtful; see the notes after them.", "from_the_vacuum_eV": {"HSE06": -4.71, "screened hybrid": -4.73, "r²SCAN+rVV10": -4.86, "r²SCAN+rVV10 with spin–orbit coupling": -4.84}, "above_the_valence_band_eV": {"HSE06": 1.43, "screened hybrid": 1.76, "r²SCAN+rVV10": 1.04, "r²SCAN+rVV10 with spin–orbit coupling": 0.87}, "below_the_conduction_band_eV": {"HSE06": -0.06, "screened hybrid": 0.29, "r²SCAN+rVV10": -0.09, "r²SCAN+rVV10 with spin–orbit coupling": -0.09}, "notes_on_the_results": {"caution": ["A carrier spreads over the cell at one of the two charges, so this value depends on the cell's size. In r²SCAN+rVV10 it moves by +0.11 eV from Γ to the zone's boundary."]}}], "agreement_of_the_methods": "HSE06, r²SCAN+rVV10 and rev-vdW-DF2 agree on the sign of the formation energy from the elements, and span 0.22 eV, or 18% of the largest. HSE06, screened hybrid, r²SCAN+rVV10 and rev-vdW-DF2 agree on its charge at mid-gap. From the vacuum, the 4 functionals' (+1/0) levels span 0.31 eV, or 23% of HSE06's gap. From the vacuum, the 3 functionals' (0/-1) levels span 0.15 eV, or 11% of HSE06's gap.", "states": [{"charge": 1, "method": "HSE06", "net_spin_μB": 0, "structure": "One Cu lies 0.50 Å beyond the sheet's outer plane of atoms, in line with a site of Se on the sheet's far side along the normal, with 3 Se at 2.34 Å and 3 Hf at 3.02 Å.", "Bader_charges_e": ["Cu +0.35"], "one_electron_levels_in_the_gap_eV": {"HSE06": [], "r²SCAN+rVV10 with spin–orbit coupling": []}, "charge_correction_eV": 0.47, "nearest_atoms": ["Cu 0.00 0.00 2.11", "Se 1.98 1.15 1.66", "Se 0.00 -2.29 1.66", "Se -1.99 1.15 1.66", "Hf 1.92 -1.11 0.06", "Hf 0.00 2.22 0.06", "Hf -1.93 -1.11 0.06", "Se 0.00 0.00 -1.43"]}, {"charge": 0, "method": "HSE06", "net_spin_μB": 1, "structure": "One Cu lies 0.41 Å beyond the sheet's outer plane of atoms, in line with a site of Se on the sheet's far side along the normal, with 3 Se at 2.33 Å and 3 Hf at 2.96 Å.", "Bader_charges_e": ["Cu +0.30"], "electrons_spread_over_the_cell": 1, "one_electron_levels_in_the_gap_eV": {"HSE06": [], "r²SCAN+rVV10 with spin–orbit coupling": []}, "nearest_atoms": ["Cu 0.00 0.00 2.04", "Se 1.99 1.15 1.69", "Se 0.00 -2.31 1.68", "Se -2.00 1.15 1.68", "Hf 1.92 -1.11 0.08", "Hf 0.00 2.22 0.08", "Hf -1.92 -1.11 0.07", "Se 0.00 0.00 -1.44"]}, {"charge": -1, "method": "HSE06", "net_spin_μB": 0, "structure": "One Cu lies 0.33 Å beyond the sheet's outer plane of atoms, in line with a site of Se on the sheet's far side along the normal, with 3 Se at 2.33 Å and 3 Hf at 2.89 Å.", "Bader_charges_e": ["Cu +0.23"], "one_electron_levels_in_the_gap_eV": {"HSE06": ["1.18: filled, 59% on Hf, 38% on Se"], "r²SCAN+rVV10 with spin–orbit coupling": ["0.67 (×2): filled"]}, "charge_correction_eV": 0.39, "nearest_atoms": ["Cu 0.00 0.00 1.95", "Se 0.00 -2.32 1.70", "Se 2.01 1.16 1.69", "Se -2.01 1.16 1.70", "Hf -1.90 -1.10 0.08", "Hf 1.90 -1.10 0.07", "Hf 0.00 2.20 0.07", "Se 0.00 0.00 -1.48"]}], "lowest_neutral_shapes_of_the_search": [{"method": "r²SCAN+rVV10, roughly, in the small cell", "above_the_lowest_eV": 0.0, "net_spin_μB": 1, "structure": "One Cu lies 0.24 Å beyond the sheet's outer plane of atoms, in line with a site of Se on the sheet's far side along the normal, with 3 Se at 2.31 Å and 3 Hf at 2.83 (×2) and 2.85 Å."}, {"method": "r²SCAN+rVV10, roughly, in the small cell", "above_the_lowest_eV": 0.39, "net_spin_μB": 1, "structure": "One Cu lies 0.84 Å beyond the sheet's outer plane of atoms, in line with a site of Hf along the normal, with 3 Se at 2.34 and 2.36 (×2) Å and 1 Hf at 2.61 Å."}], "run_times": ["r²SCAN+rVV10 single point in our DFT code (36 atoms): 17 s on 4 vCPUs (AMD EPYC).", "r²SCAN+rVV10 rough relaxations of the search, up to eight in turn, in our DFT code, 15 runs (37 atoms): 139 to 3,300 s each on 4 vCPUs (AMD EPYC 9755).", "relaxations with a learned potential, and not DFT (37 atoms): 3 s on one shared H100.", "r²SCAN+rVV10 single point in our DFT code, 5 runs (108 to 109 atoms): 53 to 260 s each on 16 vCPUs (AMD EPYC, AMD EPYC 9755).", "r²SCAN+rVV10 relaxation in our DFT code, 10 runs (109 atoms): 203 to 658 s each on 16 vCPUs (AMD EPYC 9755, Intel Xeon 6975P-C).", "HSE06 single point in our DFT code (108 atoms): 14 s on one H200.", "HSE06 relaxation in our DFT code, 4 runs (109 atoms): 23 to 31 s each on one H100.", "HSE06 search for a lower electronic state in our DFT code, 3 runs (109 atoms): 51 to 117 s each on one H100.", "r²SCAN+rVV10 search for a lower electronic state in our DFT code, 3 runs (109 atoms): 500 to 1,348 s each on 16 vCPUs (AMD EPYC 9755, Intel Xeon 6975P-C).", "screened hybrid single point in our DFT code (108 atoms): 35 s on one H200.", "screened hybrid single point with a search for a lower electronic state in our DFT code, 3 runs (109 atoms): 63 to 156 s each on one H100.", "rev-vdW-DF2 single point in our DFT code (108 atoms): 38 s on 16 vCPUs (AMD EPYC).", "rev-vdW-DF2 relaxation with a search for a lower electronic state in our DFT code, 3 runs (109 atoms): 193 to 577 s each on 16 vCPUs (AMD EPYC 9755).", "r²SCAN+rVV10 spin–orbit single point in our DFT code (108 atoms): 21 s on one H100.", "r²SCAN+rVV10 spin–orbit single point with a search for a lower electronic state in our DFT code, 3 runs (109 atoms): 29 to 57 s each on one H100."]}